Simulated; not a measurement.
{"formula": "AgAsSe2", "space_group": "R-3m", "property": "relaxed structure and ground state", "method": {"name": "r²SCAN-L", "program": "VASP 6.6.1", "in_general": "The crystal is relaxed with density functional theory in VASP, a plane-wave PAW code, using r²SCAN-L, a meta-GGA functional that takes the density's Laplacian in place of the orbitals' kinetic energy, with spin. DFT starts from a learned potential's guess (PET-MAD or PET-OMat) where that lies near the starting structure, and from the starting structure too where the guess goes far. A few collinear magnetic orders are tried wherever a moment survives, and the relaxation keeps the starting symmetry unless such an order lowers it. All this is at 0 K, for perfectly ordered crystals, without zero-point energy, spin–orbit coupling, a Hubbard U or long-range dispersion forces. VASP gives the energies, forces and stresses, and our own optimiser moves the atoms and the cell, with the stress corrected for the finite cutoff. With moments it converges badly in VASP at these settings. In our tests on 16 small magnets a tenth of its runs failed, and only four crystals had a result after four or more hours on 16 CPUs. Four elements that it doesn't take here converged in it to energies that seem too low by over 0.1 eV per atom, and a compound could do the same.", "caveats": ["In our tests this functional took one or more elements, which it isn't run on, to energies that seem too low by over 0.1 eV per atom. A compound could do the same."]}, "values": {"volume_Å3_per_atom": 21.78, "density_g_per_cm3": 6.49, "formation_energy_eV_per_atom": -0.079, "band_gap_eV": 0.08, "least_direct_gap_eV": 0.86, "magnetic_order": "none"}, "structure": {"cell": {"a": 3.908, "c": 19.759}, "sites": [["Ag", "3a", 0, 0, 0], ["As", "3b", 0, 0, 0.5], ["Se", "6c", 0, 0, 0.2455]], "relaxed_in": "r²SCAN-L", "starting_structure": "a measured one from the Crystallography Open Database", "before_relaxation": {"space_group": "R-3m", "cell": {"a": 3.915, "c": 20.376}, "sites": [["Ag", "3a", 0, 0, 0], ["As", "3b", 0, 0, 0.5], ["Se", "6c", 0, 0, 0.24]]}}, "measured": ["Measured at an unlisted temperature: a = 3.915 Å and c = 20.376 Å (Izvestiya Vysshikh Uchebnykh Zavedenii, Khimiya i Khimicheskaya Tekhnologiya 28, 7, 1985; COD 1509200). The relaxed volume is 3.4% smaller. In the measured cell, the relaxed fractional coordinates put every atom within 0.12 Å of its measured place."], "notes_on_the_results": {"notes": ["Relaxed AgAsSe₂: space group R-3m, 4 atoms in the primitive cell, 21.78 Å³ per atom, 6.49 g/cm³", "Neighbours: Ag has 6 Se at 2.85 Å [AgSe₆ octahedron, angles 87 to 93°]. As has 6 Se at 2.74 Å [AsSe₆ octahedron]. Se has 3 As at 2.74 Å and 3 Ag at 2.85 Å. The shortest Ag–Ag distance is 3.91 Å.", "Formation energy: −0.079 eV per atom, from fcc Ag (space group Fm-3m), grey As (space group R-3m) and trigonal Se (space group P3_121).", "Magnetism: no moments. No lower state came from starting with parallel spins.", "Band gap (r²SCAN-L): 0.08 eV, indirect, from a point near k = (0.21, 0.21, 0) to the zone-boundary point k = (0, 0, 1.5). The least direct gap is 0.86 eV, at a point near k = (0, 0.19, 0.21). Here k is in the reciprocal axes of the conventional cell."]}, "run_times": {"this_calculation": ["VASP, r²SCAN-L single point, 4 runs (4 atoms): from 33 s (64 k-points, spin-polarised, light settings) to 88 s (256 k-points, spin-polarised, light settings) on 4 vCPUs, summing to 3.7 min.", "The learned potential PET-OMat, finite-difference Hessian to precondition DFT's relaxation, 2 runs (4 atoms): 10 to 12 s each on 4 vCPUs (AMD EPYC).", "VASP, r²SCAN-L relaxation (4 atoms, 108 k-points, 3 steps): 89 s on 4 vCPUs (Intel Xeon).", "VASP, r²SCAN-L relaxation (4 atoms, 1,372 k-points, 4 steps): 3.2 min on 16 vCPUs (Intel Xeon).", "VASP, r²SCAN-L single point with band energies (4 atoms, 256 k-points, bands at 273 k-points): 4.6 min on 4 vCPUs (AMD EPYC).", "Together these used 92 vCPU-minutes."]}}